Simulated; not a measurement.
{"formula": "Y2O3", "space_group": "Ia-3", "property": "point defect", "of": {"defect": "F on O's site"}, "method": {"name": "HSE06 supercell at one k-point, with the atoms relaxed from where r²SCAN left them after a search in PBEsol, and corrected for its size, with r²SCAN's changes of energy in a larger supercell of 160 atoms", "program": "VASP 6.6.1, with our DFT code for the band gap and the permittivities, and pydefect 0.10.1 for the correction", "known_error": "Twenty donors' levels were 0.13 eV from measured ones on average, but the eight deeper than 0.1 eV were 0.3 off and the worst 1.2; those tests had no larger supercell and no relaxation in the hybrid."}, "notes": ["Only the nearest neighbours are listed, so longer bonds may be left out.", "The remaining notes are on the crystal's structure and ground state.", "The gap in r²SCAN is typically 20 to 30% too narrow, by our tests."], "caution": "Some of these results are doubtful; see the notes after them.", "structure": {"cell": {"a": 10.61}, "sites": [["Y", "8a", 0, 0, 0], ["Y", "24d", 0.2826, 0, 0.25], ["O", "48e", 0.0983, 0.1408, 0.6299]], "relaxed_in": "r²SCAN", "starting_structure": "a measured one from the Crystallography Open Database"}, "values": {"host_band_gap_eV": 5.65, "stable_charges": [1, 0, -1], "further_charges_may_be_stable": true, "transition_levels": [{"charges": "+1/0", "above_valence_band_eV": 5.06, "below_conduction_band_eV": 0.59}, {"charges": "0/-1", "above_valence_band_eV": 5.64, "below_conduction_band_eV": 0.01}], "capture_of_a_carrier": {"charge_before": 0, "captures": "hole", "zero_phonon_line_eV": 5.06, "relaxation_energy_eV": 1.25, "mean_phonon_energy_meV": 50, "huang_rhys_factor": 24.8, "classical_barrier_to_nonradiative_capture_eV": 2.91, "emission_peak_if_radiative_eV": 3.81, "emission_width_at_300_K_eV": 0.68}}, "ground_state": {"method": "r²SCAN", "program": "our DFT code", "energy_above_hull_meV_per_atom": 0, "magnetic_order": "none"}, "notes_on_the_results": {"notes": ["Charges from +1 to −1 were calculated, in a supercell of 80 atoms whose images lie 10.6 Å apart. There, at one mean-value k-point, away from Γ, VASP relaxed 13 defect structures with PBEsol, and then, with r²SCAN, the best at each charge that the defect held. A relaxation stops, often at its first step in the second functional, once it is predicted to gain under 4 meV more in the first or 8 meV in the second, and that gain is counted. One that runs out of steps may have up to 50 meV left. The size correction (after Kumagai and Oba) uses a static permittivity of 12.8.", "VASP then relaxed the perfect cell and four of the defect's structures in HSE06, on the same lattice. The perfect cell's atoms moved by up to 0.01 Å, which gained 0.01 eV, and the defect's structures were given the same moves beforehand. The valence-band top is the perfect cell's highest level, moved by r²SCAN's step from its k-point to the true top, and the gap of 5.7 eV is HSE06's by our DFT code.", "With r²SCAN, VASP also relaxed the states that are stable or nearly so in a larger supercell, of 160 atoms whose images lie 15.0 Å apart, and corrected them likewise. That changed their energies by +0.01 eV at +1, −0.01 eV at 0 and +0.01 eV at −1. HSE06 wasn't run in that cell, and its energies at those charges are given the same changes.", "As the Fermi level rises through the gap, the defect's charge goes from +1 to 0, then −1. (+1/0) lies 5.06 eV above the valence-band top and 0.59 eV below the conduction-band bottom. (0/−1) lies 5.64 eV above the valence-band top and 0.01 eV below the conduction-band bottom.", "Counting from the valence-band top, the study from r²SCAN's energies, in the same gap, has (+1/0) at 4.86 eV. That study's energy at a charge of 0 isn't plain r²SCAN's, whose self-interaction tends to spread a carrier. The trapped electron's energy is taken from its orbital, as calculated in the same structure without that carrier. Not all of that study's levels are settled.", "At a charge of +1, it has 4 Y at 2.35 to 2.48 Å and 2 O at 2.87 Å, where O had 4 Y at 2.25 to 2.33 Å and 2 O at 2.92 Å. At a charge of 0, with one unpaired electron and 79% of the atoms' spin on four Y, it has 4 Y at 2.34 to 2.60 Å, where O had 4 Y at 2.25 to 2.33 Å. At a charge of −1, it has 4 Y at 2.25 to 2.51 Å and 1 O at 2.73 Å, where O had 4 Y at 2.25 to 2.33 Å and 1 O at 2.93 Å, and lies 0.3 Å off the site.", "The defect's own relaxation in HSE06 gained 0.00 eV at +1, 0.02 eV at 0 and 0.01 eV at −1. With self-interaction taken out, the study in r²SCAN traps an electron 0.79 eV from the conduction-band bottom, at a charge of 0. Methods can differ by half an eV or more on such a carrier, even on one structure.", "At a charge of 0 the defect can capture a hole from the valence-band top, which frees 5.06 eV. The atoms then move, by 2.9 amu^½ Å in mass-weighted distance, and give 1.25 eV to phonons, so the emission peaks at 3.81 eV. Of that relaxation, 0.23 eV is the correction for the cell's size, mostly for the ions' polarisation beyond it. The motion and its forces are only those within the cell. By the forces that set off that motion, the phonons' mean energy is 50 meV, and so the Huang–Rhys factor is 25. That makes the band 0.59 eV wide at half its height in the cold, and 0.68 eV at 300 K. The two states' parabolas cross 2.9 eV up, which is the classical barrier to capture without light. Any error in HSE06's gap passes into these energies. Stiff modes rule the phonons' mean energy, so the Huang–Rhys factor is a lower bound. In our one test, HSE06 put the emission of C in GaN 0.6 eV too low.", "No starting structure put a second electron into the first one's distortion, so a state with two may lie lower than any here, which would deepen its level or add one.", "The level (0/−1) lies so near the conduction-band bottom that the charge −1 may not be stable. In the study in r²SCAN, the last electron at a charge of −1 is bound hardly more deeply, if at all, than one that traps itself in the perfect crystal, which gains perhaps 0.41 eV with its self-interaction avoided. So it may belong or pass to the host, and that charge may not be stable. HSE06 often makes so wide a gap too narrow, by a few tenths of an eV or, in the widest, by over 2 eV, so levels may lie further from one edge or both than is given, and one just inside the true gap may be missed.", "The remaining notes are on the crystal's structure and ground state.", "Only estimates put some other structures of this formula higher, so one may still be lower. They rest partly on a stored DFT result in ABINIT's r²SCAN, shifted by a fit to the scale of our DFT code's r²SCAN, and partly on structures that a learned potential relaxed, and DFT didn't."]}, "run_times": {"this_property": ["Our DFT code, r²SCAN single point (40 atoms, 3×3×3 k-mesh): 11 s on 4 vCPUs (Intel Xeon 6975P-C).", "Our DFT code, HSE06 single point with band energies (40 atoms, 2×2×2 k-mesh, bands at 2 k-points): 1.7 min on 16 vCPUs (AMD EPYC).", "Our DFT code, r²SCAN single point with band energies (40 atoms, 32 k-points, bands at 4 k-points): 79 s on 4 vCPUs (AMD EPYC 7R43).", "Our DFT code, r²SCAN DFPT Γ-point phonons, permittivity and Born charges with their ground state (40 atoms, 3×3×3 k-mesh, further k-points of its own for the field's response): 6 s on one H100 GPU.", "pydefect, finite-size charge corrections, 23 runs: 2 to 4 s each on 4 vCPUs, summing to 58 s.", "Its runs, timed or not, include those on the perfect crystal, and the semilocal search for the defect's structures."]}}